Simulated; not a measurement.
{"formula": "Cu4TiS4", "space_group": "I-42m", "property": "refractive index and optical absorption", "method": {"name": "r²SCAN by independent particles, moved to HSE06's gap, without excitons, local fields, phonons or spin–orbit coupling", "program": "dft", "known_error": "In our tests on 54 crystals with direct gaps over 1.2 eV, it missed the refractive index measured below the gap by 3% on average, while Abbe numbers were about a quarter too high, and absorption near the edge was often only half the measured."}, "notes": ["The onsets share the error of HSE06's gap. In our tests on nine compounds of Cu with an early transition metal, HSE06 was usually too wide, by 0.3 eV on average, and in two such oxides of Ag it was within 0.25.", "Coordinates of k are in the reciprocal axes of the conventional cell.", "The remaining notes are on the crystal's structure and ground state.", "r²SCAN puts Cu's and Ag's filled d levels too high, so such a compound's gap is typically 0.6 to 1.1 eV too narrow, and can close."], "caution": "Some of these results are doubtful; see the notes after them.", "values": {"refractive_index_at_long_wavelengths": 2.88, "electronic_permittivity": 8.32, "refractive_index_at_589_nm": 3.3, "refractive_index_at_589_nm_by_polarisation": {"across c": 3.29, "along c": 3.31}, "birefringence_at_long_wavelengths": 0.009, "birefringence_at_589_nm": 0.015, "abbe_number": null, "onset_of_direct_absorption_at_1_per_μm_eV": 2.74, "onset_above_band_gap_eV": 0.36, "onset_of_direct_absorption_at_10_per_μm_eV": 2.78, "direct_absorption_at_589_nm_per_μm": 0, "efficiency_of_an_ideal_solar_cell_0.5_μm_thick_by_direct_absorption_percent": 6.8}, "structure": {"cell": {"a": 5.412, "c": 10.557}, "sites": [["Cu", "4c", 0, 0.5, 0], ["Cu", "4e", 0, 0, 0.2583], ["Ti", "2a", 0, 0, 0], ["S", "8i", 0.2442, 0.2442, 0.1253]], "relaxed_in": "r²SCAN", "starting_structure": "a calculated one from the Materials Project"}, "ground_state": {"method": "r²SCAN", "program": "dft", "energy_above_hull_meV_per_atom": 0, "magnetic_order": "none"}, "notes_on_the_results": {"notes": ["Every transition is moved up by 0.86 eV, which makes the least direct gap 2.74 eV, as in HSE06. The band gap in HSE06 is 2.38 eV, and without phonons nothing is absorbed between the two.", "The transition across r²SCAN's least direct gap, at a point near k = (0.29, 0.14, 1), is weak: its Kane energy 2|p|²/m is 0.38 eV, as a mean over polarisations (0.17 across c and 0.81 along c). No transition at that point up to 3.0 eV higher has a mean Kane energy of 1 eV. But absorption is strong just above that gap, so the transition across the least direct gap doesn't describe the edge.", "Up to 10 eV, the mean ε₂, smoothed, has peaks of 17 at 3.3 eV, 5.0 at 5.3 eV and 8.3 at 7.3 eV.", "The mean index rises by 0.5464 from 656 to 486 nm, for an Abbe number of 4.2, which doesn't count, since the crystal absorbs at or near those wavelengths.", "Sunlight (AM1.5G) offers 7.7 mA/cm² above the band gap of 2.38 eV, of which a film 500 nm thick on a mirror, with no reflection at its front, absorbs 3.6. With only the radiative loss of a perfect absorber with that gap, a film's efficiency would be 6.8%. That counts only direct absorption. With so indirect a gap a real film also absorbs with a phonon's help, as silicon does, and could be far more efficient."]}, "run_times": {"this_property": ["HSE06 single point with band energies (9 atoms, 75 k-points, bands at 5 k-points): 41 s on 16 vCPUs (AMD EPYC).", "r²SCAN single point with independent-particle optics, 2 runs (9 atoms, 5×5×5 k-mesh): 11 s (1 k-point for the optics, 20 empty bands) and 74 s (37 empty bands) on 4 vCPUs (AMD EPYC).", "Together these used 17 vCPU-minutes."]}}